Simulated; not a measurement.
{"material": "amorphous Si₄₃H₃₅C₂₂ at 2.335 g/cm³", "family": "covalent amorphous films", "design": {"base": "Si", "second": "H", "second_percent": 35, "third": "C", "third_percent": 22, "fourth": null, "fourth_percent": 0, "packing": 105}, "nominal_atomic_percent": {"C": 22.0, "H": 35.0, "Si": 43.0}, "method": "One cell of this glass, which learned potentials quenched from the melt and DFT then relaxed. One cell's values scatter about the glass's. Springs hindered gas molecules from forming while it was hot, and where there is Si they also hinder any O from bonding to C or H. The density is an input. So fast a quench leaves far more dangling bonds than a real film has, and the composition may really crystallise or unmix. VASP then calculated the cells in r²SCAN+rVV10 at one k-point, without spin. A cell counts as relaxed if no force is over 0.15 eV/Å. A learned potential proposes how the ions follow a strain or a field, and directions in which it slides are pinned. That can leave one cell's modulus a fifth too high. The moduli are Voigt's averages, an upper bound. Neighbours are counted within 0.4 Å of the sum of their covalent radii but not across four-membered rings, and their means are over the atoms other than hydrogen. The mean bond length averages each kind of bond's median, and leaves out bonds to hydrogen. The formation energy is from the elements' crystals and molecules, whose runs had their own cutoff and k-meshes, with no correction. The electrons' responses are plain r²SCAN's. The spectrum is of independent electrons on a finer mesh, with the empty bands raised by HSE06's shift. The index is at 633 nm, from ε∞ in a finite field, with that spectrum's dispersion. A defect's absorption can pull a cell's index below √ε∞.", "check_against_measurements": {"summary": "Against measurements on deposited films, at their measured densities, this method's mean error, and its root-mean-square error in a change, were: Young's modulus 15% high and 31% (9 cases, and 4 with no value); index 31% high and 76% (10 cases, and 7 with no value); dielectric constant κ 4% low and 23% (13 cases, and 1 with no value). Over amorphous materials of all sorts, they were 1% high and 2% for 50 bond lengths, and 1% high and 13% for 53 coordination numbers. The index did no better than predicting no change. No formation energy or thermal conductivity was compared.", "properties": {"Young's modulus": {"bar": "missed, with an error in a change of 31%, against a bar of 22% and 143% for predicting no change", "least_change_taken_as_resolved": "37%"}, "dielectric constant κ": {"bar": "missed, with an error in a change of 23%, against a bar of 15% and 40% for predicting no change", "least_change_taken_as_resolved": "27%"}, "mean bond length": {"bar": "missed, with an error in a change of 2.7% among films, against a bar of 2% and 22% for predicting no change", "least_change_taken_as_resolved": "4%"}, "mean coordination number": {"bar": "missed, with an error in a change of 13% (15% among films), against a bar of 10% and 69% for predicting no change", "least_change_taken_as_resolved": "17%"}}, "failed": {"refractive index": "an error in a change of 76%, against a bar of 3.5% and 18% for predicting no change"}}, "caution": "Some of these results are doubtful; see the notes after them.", "atoms_in_the_cell": {"C": 29, "H": 46, "Si": 57}, "density_g_per_cm3": 2.335, "youngs_modulus_gpa": 103.142, "mean_coordination": 4.093, "mean_bond_length_angstrom": 2.116, "formation_energy_ev_per_atom": 0.141, "pressure_gpa": 6.873, "bulk_modulus_gpa": 83.995, "shear_modulus_gpa": 39.813, "hse06_gap_between_levels_at_gamma_ev": 0.315, "failures": ["It gave no response to a field. Its gap in r²SCAN is under 0.25 eV, which is too narrow for a finite field."], "structure_from_the_learned_potential": {"cubic_cell_side_angstrom": 11.238, "positions_angstrom": {"C": [[1.866, 6.14, 7.904], [3.174, 0.496, 0.031], [7.785, 5.466, 3.69], [1.132, 2.434, 7.829], [3.127, 2.1, 4.976], [4.249, 4.851, 6.007], [1.327, 7.496, 7.356], [10.752, 6.239, 2.755], [1.024, 8.991, 4.294], [9.426, 6.712, 5.62], [10.337, 4.031, 4.472], [4.986, 4.653, 4.656], [4.738, 5.418, 9.115], [1.008, 10.943, 6.771], [2.494, 10.585, 6.753], [0.103, 9.57, 9.518], [2.492, 5.789, 10.931], [1.724, 8.403, 0.911], [1.221, 1.386, 8.943], [1.676, 1.702, 4.697], [4.358, 1.815, 2.308], [7.53, 3.123, 5.519], [1.71, 0.035, 0.065], [10.067, 1.546, 6.023], [3.052, 6.319, 2.687], [0.096, 5.048, 2.01], [3.142, 2.728, 2.101], [9.482, 4.277, 7.245], [6.791, 5.766, 6.61]], "H": [[2.706, 11.002, 2.569], [1.303, 2.748, 0.117], [4.441, 4.465, 9.573], [7.229, 2.998, 6.566], [1.219, 2.439, 4.042], [3.22, 1.592, 0.004], [6.303, 1.756, 7.579], [0.105, 4.209, 4.869], [4.833, 3.639, 4.288], [3.192, 3.138, 4.686], [0.359, 3.166, 8.053], [11.209, 1.913, 2.405], [10.517, 4.557, 7.46], [1.039, 5.558, 8.326], [0.638, 5.353, 1.128], [3.861, 5.871, 6.069], [1.42, 11.128, 1.113], [10.377, 7.151, 5.909], [3.13, 3.566, 2.796], [2.85, 10.699, 5.72], [0.8, 7.865, 1.139], [2.627, 7.039, 3.379], [10.455, 3.433, 3.575], [2.419, 5.435, 2.701], [3.348, 2.109, 6.039], [1.887, 9.076, 1.754], [1.401, 5.824, 10.878], [1.292, 8.012, 4.679], [0.886, 7.293, 6.379], [3.135, 3.167, 1.105], [1.598, 0.759, 4.149], [9.966, 8.424, 7.585], [2.781, 4.766, 11.168], [3.383, 4.209, 6.118], [10.322, 6.932, 2.032], [2.068, 2.993, 7.759], [0.773, 4.462, 2.628], [1.951, 9.516, 4.047], [3.935, 7.378, 4.603], [10.56, 4.362, 1.667], [3.706, 1.766, 7.681], [0.465, 8.865, 3.372], [2.255, 1.037, 9.014], [0.318, 6.786, 3.247], [2.266, 5.545, 7.09], [2.191, 2.207, 2.218]], "Si": [[5.343, 9.634, 2.205], [7.852, 9.655, 11.034], [6.385, 7.587, 6.451], [10.043, 10.157, 1.584], [9.367, 3.209, 5.757], [5.194, 10.208, 4.489], [6.777, 7.014, 3.27], [8.005, 5.261, 0.39], [2.778, 8.766, 7.196], [6.784, 1.646, 4.742], [5.817, 2.435, 1.319], [7.65, 7.491, 1.152], [6.049, 1.705, 10.369], [8.189, 6.84, 9.184], [9.51, 1.093, 7.796], [5.973, 0.182, 6.511], [8.758, 8.74, 2.87], [0.05, 10.075, 5.44], [9.932, 1.168, 2.159], [9.585, 5.667, 4.105], [7.696, 10.664, 4.455], [8.825, 3.241, 8.632], [9.708, 4.184, 10.523], [4.444, 0.109, 9.939], [7.714, 1.836, 2.551], [0.678, 1.483, 6.253], [8.574, 5.865, 7.095], [3.92, 0.295, 7.681], [8.255, 8.071, 5.094], [3.882, 0.111, 1.707], [6.49, 2.984, 8.516], [6.801, 4.757, 5.06], [3.025, 7.047, 0.963], [7.651, 4.187, 2.366], [4.398, 8.34, 5.618], [5.644, 4.744, 1.163], [9.148, 9.793, 6.253], [1.625, 9.526, 10.621], [7.481, 10.548, 2.0], [4.772, 5.786, 3.149], [6.064, 6.101, 10.304], [4.584, 1.3, 4.088], [9.857, 0.392, 4.555], [0.743, 1.538, 10.693], [6.983, 8.662, 8.466], [5.459, 4.836, 7.507], [10.056, 9.033, 10.788], [9.72, 1.868, 11.107], [3.136, 6.358, 9.296], [5.458, 9.302, 10.088], [10.239, 6.719, 10.237], [11.131, 8.032, 8.474], [7.757, 10.788, 7.869], [0.175, 11.116, 8.443], [5.266, 7.822, 0.603], [3.39, 8.641, 9.36], [8.03, 0.539, 10.135]]}}, "structure_relaxed_by_dft": {"cubic_cell_side_angstrom": 11.238, "positions_angstrom": {"C": [[1.854, 6.143, 7.872], [3.155, 0.447, 0.058], [7.788, 5.543, 3.68], [1.142, 2.48, 7.867], [3.169, 2.065, 4.97], [4.261, 4.834, 5.983], [1.303, 7.516, 7.369], [10.81, 6.225, 2.753], [1.003, 8.968, 4.345], [9.441, 6.732, 5.63], [10.333, 4.052, 4.466], [5.009, 4.627, 4.632], [4.757, 5.457, 9.123], [0.999, 10.976, 6.78], [2.488, 10.612, 6.754], [0.112, 9.605, 9.51], [2.414, 5.727, 10.891], [1.694, 8.356, 0.92], [1.21, 1.412, 8.975], [1.702, 1.715, 4.697], [4.372, 1.749, 2.283], [7.553, 3.137, 5.486], [1.677, 0.024, 0.116], [10.079, 1.563, 6.04], [3.02, 6.233, 2.664], [0.094, 5.004, 2.001], [3.162, 2.679, 2.07], [9.47, 4.268, 7.263], [6.789, 5.769, 6.595]], "H": [[2.718, 10.931, 2.608], [1.232, 2.72, 0.214], [4.484, 4.495, 9.597], [7.239, 2.985, 6.529], [1.259, 2.467, 4.043], [3.233, 1.543, 0.034], [6.226, 1.81, 7.447], [0.107, 4.242, 4.861], [4.897, 3.599, 4.281], [3.272, 3.101, 4.667], [0.375, 3.22, 8.098], [0.03, 2.017, 2.279], [10.504, 4.554, 7.497], [1.032, 5.543, 8.289], [0.636, 5.289, 1.107], [3.873, 5.858, 6.027], [1.39, 11.136, 1.172], [10.379, 7.194, 5.937], [3.152, 3.495, 2.794], [2.85, 10.718, 5.718], [0.742, 7.858, 1.135], [2.613, 6.956, 3.371], [10.436, 3.442, 3.571], [2.381, 5.349, 2.696], [3.399, 2.076, 6.033], [1.895, 9.005, 1.782], [1.32, 5.8, 10.803], [1.325, 8.022, 4.775], [0.851, 7.342, 6.389], [3.177, 3.152, 1.085], [1.585, 0.772, 4.146], [9.965, 8.477, 7.569], [2.672, 4.687, 11.108], [3.389, 4.191, 6.093], [10.406, 6.945, 2.037], [2.091, 3.029, 7.82], [0.758, 4.385, 2.606], [1.902, 9.521, 4.039], [3.727, 7.338, 4.661], [10.52, 4.346, 1.68], [3.689, 1.806, 7.72], [0.42, 8.772, 3.445], [2.245, 1.065, 9.068], [0.408, 6.726, 3.252], [2.25, 5.571, 7.034], [2.207, 2.154, 2.154]], "Si": [[5.449, 9.609, 2.193], [7.792, 9.484, 11.003], [6.365, 7.576, 6.345], [10.123, 10.183, 1.622], [9.378, 3.222, 5.753], [5.257, 10.207, 4.511], [6.683, 7.049, 3.213], [8.019, 5.298, 0.371], [2.763, 8.792, 7.209], [6.832, 1.682, 4.634], [5.853, 2.332, 1.27], [7.728, 7.493, 1.173], [5.997, 1.662, 10.286], [8.177, 6.885, 9.143], [9.491, 1.06, 7.801], [5.892, 0.177, 6.515], [8.797, 8.744, 2.86], [0.028, 10.113, 5.445], [10.011, 1.2, 2.194], [9.6, 5.703, 4.095], [7.722, 10.755, 4.384], [8.789, 3.217, 8.638], [9.697, 4.087, 10.552], [4.387, 0.049, 9.933], [7.799, 1.956, 2.467], [0.7, 1.528, 6.27], [8.585, 5.871, 7.082], [3.869, 0.322, 7.712], [8.26, 8.081, 5.055], [3.887, 0.034, 1.72], [6.473, 2.958, 8.448], [6.824, 4.769, 5.038], [2.955, 6.963, 0.943], [7.651, 4.267, 2.348], [4.34, 8.315, 5.572], [5.63, 4.654, 1.14], [9.098, 9.818, 6.214], [1.596, 9.523, 10.66], [7.585, 10.616, 1.96], [4.758, 5.712, 3.087], [6.109, 6.114, 10.317], [4.625, 1.261, 4.074], [9.894, 0.429, 4.52], [0.714, 1.528, 10.73], [6.923, 8.66, 8.376], [5.453, 4.848, 7.497], [10.054, 9.139, 10.782], [9.665, 1.779, 11.1], [3.105, 6.341, 9.291], [5.469, 9.277, 10.069], [10.184, 6.805, 10.305], [11.093, 8.056, 8.491], [7.689, 10.789, 7.839], [0.189, 11.139, 8.449], [5.169, 7.81, 0.608], [3.357, 8.633, 9.394], [7.964, 0.424, 10.266]]}}, "notes_on_the_results": {"known_limit": "A later test found that the cells of amorphous Si₄₃H₃₅C₂₂ at 2.335 g/cm³ (a packing of 105) have partly unmixed. On average, Si is 69% of the atoms in a cell's richer half and 27% in the other, where a random mix would give about 50% and 36%. The means over the cells may therefore depend on their size, and needn't be a uniform film's. "}, "run_times": ["melt and quenches on learned NEPs in LAMMPS, and an anneal on PET-MAD-S 1.6, 6 runs (131 to 132 atoms): 5,481 to 6,218 s each on 4 vCPUs (AMD EPYC, Intel Xeon).", "r²SCAN+rVV10 relaxation in VASP, 6 runs (131 to 132 atoms): 498 to 824 s each on 16 vCPUs (AMD EPYC, Intel Xeon).", "r²SCAN response to a field in VASP, with no result: 68 s on 16 vCPUs (AMD EPYC).", "r²SCAN+rVV10 elastic constants in VASP, 6 runs (131 to 132 atoms): 933 to 1,345 s each on 16 vCPUs (AMD EPYC, Intel Xeon).", "HSE06 levels in VASP, 4 runs (131 to 132 atoms): 109 to 132 s each on 16 vCPUs (AMD EPYC, Intel Xeon).", "r²SCAN optical spectrum in VASP, 4 runs (131 to 132 atoms): 377 to 510 s each on 16 vCPUs (AMD EPYC, Intel Xeon).", "r²SCAN response to a field in VASP, 3 runs (131 to 132 atoms): 1,087 to 2,911 s each on 16 vCPUs (AMD EPYC).", "r²SCAN+rVV10 force constants in VASP, 3 runs (131 to 132 atoms): 454 to 772 s each on 16 vCPUs (AMD EPYC, Intel Xeon)."]}